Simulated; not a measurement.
{"formula": "TeO3", "space_group": "Pnna", "property": "lattice thermal conductivity", "of": {"temperature_K": 300}, "method": {"name": "the phonons' Boltzmann equation with three-phonon, four-phonon and isotope scattering, and wave-like tunnelling between branches, on forces from r²SCAN", "program": "The DFT code, phono3py 4.13 and FourPhonon 1.3, with our own scripts for the force constants", "known_error": "In our test of r²SCAN near 300 K on 44 crystals that are bonded in three dimensions, it lay typically 13% above single crystals' measured values and 50% above polycrystals', and one in ten was off by a factor of 2."}, "notes": ["The conductivity is a mean over directions, for the perfect lattice as it is at 0 K, whether or not that survives to this temperature.", "The force constants were fitted to the forces in 86 randomly displaced supercells, with Born charges found by perturbation theory with r²SCAN.", "The strongest bonds set the cubic forces' share, which says little of a loosely held atom.", "The carriers' medians are weighted by the heat that each mode carries, and that of the free path needn't be the product of the other two. These medians follow whichever modes still carry the heat, so more scattering can raise them.", "Branches are counted from the lowest at each wavevector.", "The phonons' mesh has 495 wavevectors, and a listed mode's share of the heat is that of all its equivalent wavevectors together. The modes nearest Γ also stand for the longer waves that the mesh misses, so their shares, and those of the lowest frequencies, depend on the mesh.", "Tunnelling between branches is in the conductivity, and is left out of the shares of the heat and of the medians.", "The grains' walls are taken to scatter every phonon. The values by axis within one grain have the bulk crystal's tunnelling.", "An element's sites are numbered in the order in which the structure lists them.", "Wavevectors q are in the reciprocal axes of the conventional cell.", "The values leave out spin–orbit coupling.", "The remaining notes are on the crystal's structure and ground state.", "The gap in r²SCAN is typically 20 to 30% too narrow, by our tests."], "values": {"conductivity_W_per_m_K": 22, "conductivity_by_axis_W_per_m_K": {"a": 26, "b": 19, "c": 21}, "isotopically_pure_conductivity_W_per_m_K": 23, "conductivity_in_100_nm_grains_W_per_m_K": 9.8, "conductivity_by_axis_within_one_100_nm_grain_W_per_m_K": {"a": 11, "b": 9.4, "c": 8.9}, "frequency_below_which_heat_is_carried_in_100_nm_grains_cm-1": {"50%": 85, "90%": 219}, "percent_of_heat_by_the_lowest_three_branches_in_100_nm_grains": 50, "lattice_thermal_diffusivity_mm2_per_s": 9.9, "isochoric_heat_capacity_MJ_per_m3_K": 2.26, "heat_carriers": {"median_free_path_nm": 130, "median_speed_km_per_s": 3.0, "median_lifetime_ps": 39, "percent_of_heat_capacity_that_carries_half_the_heat": 1.1}, "frequency_below_which_heat_is_carried_cm-1": {"50%": 57, "90%": 140}, "percent_of_heat_by_frequency_cm-1": {"0 to 40": 23, "40 to 60": 29, "60 to 80": 15, "80 to 100": 13, "100 to 120": 6, "120 to 140": 4, "140 to 160": 2, "160 to 180": 2, "180 to 200": 1, "over 200": 5}, "percent_of_heat_by_branch": {"1": 24, "2": 23, "3": 22, "4": 12, "5": 9, "6": 1, "7 to 48": 9}, "modes_that_carry_the_most_heat": [{"branch": 3, "at": "q = (1/9, 0, 0)", "equivalent_wavevectors": 2, "frequency_cm-1": 45, "speed_km_per_s": 6.1, "lifetime_ps": 160, "percent_of_heat": 4.0}, {"branch": 3, "at": "q = (1/9, 1/11, 0)", "equivalent_wavevectors": 4, "frequency_cm-1": 47, "speed_km_per_s": 5.6, "lifetime_ps": 110, "percent_of_heat": 3.7}, {"branch": 3, "at": "q = (0, 0, 1/5)", "equivalent_wavevectors": 2, "frequency_cm-1": 49, "speed_km_per_s": 6.0, "lifetime_ps": 100, "percent_of_heat": 2.9}, {"branch": 3, "at": "q = (0, 1/11, 0)", "equivalent_wavevectors": 2, "frequency_cm-1": 26, "speed_km_per_s": 4.1, "lifetime_ps": 260, "percent_of_heat": 2.4}, {"branch": 1, "at": "q = (1/9, 1/11, 0)", "equivalent_wavevectors": 4, "frequency_cm-1": 27, "speed_km_per_s": 3.2, "lifetime_ps": 200, "percent_of_heat": 2.3}, {"branch": 2, "at": "q = (1/9, 1/11, 1/5)", "equivalent_wavevectors": 8, "frequency_cm-1": 41, "speed_km_per_s": 3.2, "lifetime_ps": 93, "percent_of_heat": 2.0}, {"branch": 2, "at": "q = (1/9, 0, 0)", "equivalent_wavevectors": 2, "frequency_cm-1": 24, "speed_km_per_s": 3.3, "lifetime_ps": 270, "percent_of_heat": 2.0}, {"branch": 2, "at": "q = (1/9, 0, 1/5)", "equivalent_wavevectors": 4, "frequency_cm-1": 34, "speed_km_per_s": 3.1, "lifetime_ps": 170, "percent_of_heat": 1.9}], "heat_capacity_weighted_anharmonic_linewidth_percent_of_frequency": 0.95, "cubic_forces_at_classical_thermal_displacements_percent_of_harmonic": 13, "four_phonon_percent_of_heat_carrying_phonons_scattering": 7, "tunnelling_percent_of_conductivity": 1}, "structure": {"cell": {"a": 5.141, "b": 4.819, "c": 8.363}, "sites": [["Te", "4c", 0.25, 0, 0.0925], ["O", "4d", 0.1136, 0.25, 0.25], ["O", "8e", 0.065, 0.2133, 0.9266]], "relaxed_in": "r²SCAN", "starting_structure": "a calculated one from the Alexandria database"}, "ground_state": {"method": "r²SCAN", "program": "dft", "energy_above_hull_meV_per_atom": 42, "magnetic_order": "none"}, "notes_on_the_results": {"notes": ["The conductivity would be 8% higher without four-phonon scattering, and unchanged in the relaxation-time approximation.", "Our own correction for the longest sound waves, which phono3py's mesh samples poorly, gives 14% of the conductivity.", "By the fitted force constants, the lowest optical mode at Γ is 52 cm⁻¹, with 61% of its kinetic energy on O (47% on O1 and 15% on O2) and 39% on Te; and the lowest mode of the waves that double the cell, at q = (0, 0, 1/2), is 53 cm⁻¹, with 70% of its kinetic energy on Te and 30% on O (16% on O2 and 14% on O1).", "A separate calculation of its harmonic spectrum, by frozen waves, found no imaginary mode at its own wavevectors.", "The remaining notes are on the crystal's structure and ground state.", "The crystal lies 42 meV per atom above another structure of this formula, a measured one (COD 7035629) in space group R-3c."]}, "run_times": {"this_property": ["Drawing of randomly displaced supercells: 2 s on 4 vCPUs (Intel Xeon).", "r²SCAN single point, 30 runs: from 10 s (48 atoms, 6 k-points) to 29 s (80 atoms, 3 k-points) on 4 vCPUs (AMD EPYC), summing to 9.8 min.", "r²SCAN single point, 60 runs: from 8 s (64 atoms, 6 k-points) to 23 s (80 atoms, 2×2×2 k-mesh) on 16 vCPUs (AMD EPYC), summing to 15 min.", "r²SCAN DFPT permittivity and Born charges with their ground state (16 atoms, 72 k-points, further k-points of its own for the field's response): 54 s on 16 vCPUs (AMD EPYC).", "phono3py and FourPhonon, phonon Boltzmann transport with three-phonon scattering and randomly sampled four-phonon processes, after a fit of force constants to given forces (16 atoms, 495 three-phonon q-points): 3.3 min on 16 vCPUs (AMD EPYC).", "Together these used 5.7 vCPU-hours."]}}